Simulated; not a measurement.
{"formula": "NbMnSn4", "space_group": "P6_222", "property": "magnetic ground state among collinear orders", "method": {"name": "r²SCAN", "program": "dft", "known_error": "On metals of V to Ni other than oxides and halides in our tests, it told rightly whether a magnet has a net moment or is an antiferromagnet in 82 of 96, made strong magnets' net moments 14% too large on average, and gave moments to 13 of 22 that have no magnetic order. Its competing phases and elements may have used any of our builds. Put on one zero, their energies agreed within 0.13 meV per atom in nine of ten, but about one magnetic run in fifty ended in another state."}, "notes": ["The moments are spins alone, and a site's is that within a sphere whose radius is about 0.4 of its atom's shortest bond.", "A label such as Sn1 counts that element's sites, in the structure's order.", "The values with spin–orbit coupling rest on a further run, with no atom moved and the spins started along c. All the others leave it out.", "Moments that are too large can reverse the polarisation's sign, as they do in iron.", "r²SCAN puts grey tin, the reference for Sn, about 0.1 eV per atom too far below white tin, the metal (against the real difference in Mehl et al., arXiv:2010.07168). So a metal's formation energy can be about 0.1 eV too high for each Sn atom, as our fit to measured intermetallics also finds, with a wide scatter. That changes its energy above the hull only where elemental Sn is a competing phase.", "In our tests r²SCAN made most magnetic metals' net moments too large, a few by over half. A weak moment can be several times too large, and even a large one may not be real."], "caution": "Some of these results are doubtful; see the notes after them.", "structure": {"cell": {"a": 5.7, "c": 14.068}, "sites": [["Nb", "3c", 0.5, 0, 0], ["Mn", "3a", 0, 0, 0], ["Sn", "6f", 0.5, 0, 0.388], ["Sn", "6j", 0.1704, 0.3408, 0.5]], "relaxed_in": "r²SCAN", "starting_structure": "a guess, made by putting other elements into another crystal's structure, and relaxing or resizing it with learned potentials"}, "values": {"magnetic_order": "ferromagnetic", "kind_of_order_is_decided_in_this_method": true, "net_moment_μB_per_formula_unit": 3.4, "magnetisation_T": 0.3, "site_moments_μB": {"Nb": -0.07, "Mn": 3.72, "Sn1": -0.04, "Sn2": -0.04}, "spin_polarisation_at_fermi_level_percent": -14, "with_spin_orbit": {"sizes_of_spin_moments_μB": {"Mn": 3.74}, "net_spin_moment_μB_per_formula_unit": 3.42}, "without_it_on_the_same_k_points": {"sizes_of_spin_moments_μB": {"Mn": 3.74}, "net_spin_moment_μB_per_formula_unit": 3.44}, "list_of_orders": [{"order": "parallel spins", "energy_meV_per_magnetic_atom": 0}, {"order": "spins opposed in 2/3 of the Mn–Mn pairs at 4.69 Å and none at 5.70 Å", "energy_meV_per_magnetic_atom": 8.0}, {"order": "spins opposed in all of the Mn–Mn pairs at 4.69 Å and none at 5.70 Å", "energy_meV_per_magnetic_atom": 16.2}, {"order": "spins opposed in none of the Mn–Mn pairs at 4.69 Å and 1/3 at 5.70 Å", "energy_meV_per_magnetic_atom": 21}]}, "ground_state": {"method": "r²SCAN", "program": "dft", "energy_above_hull_meV_per_atom": 16}, "notes_on_the_results": {"notes": ["By their coarse meshes of k-points, the list's energies can be several meV off.", "The polarisation is averaged over about 0.1 eV, and is negative since it favours the minority spin.", "This is the lowest state found from seven collinear starts. The list's distances and energies, per Mn, are from rougher runs with fewer k-points, on the structure relaxed from parallel spins. With the two compared states relaxed and with the full k-points, the best other state of short period (spins opposed in all of the pairs at 4.69 Å and none at 5.70 Å) lies 10.3 meV per Mn higher. An order that turns over less often, as with two layers up and two down, or unevenly, as with one spin in four, lies closer to parallel spins, at +4.4 meV per Mn with the full k-points, but isn't counted as the best other state. The list leaves out further states, from +50 up.", "By our own fit to the orders' energies, the couplings compete. So a non-collinear order, which this search leaves out, may be lower."]}}